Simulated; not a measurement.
{"formula": "KNaNpBr6", "space_group": "P-31c", "property": "magnetic ordering temperature, exchange couplings and magnons", "method": {"name": "r²SCAN+U (U = 1 eV on Np) fit to collinear orders' energies, with a classical Monte Carlo", "program": "The DFT code and UppASD 6.0.2", "known_error": "Our tests had too few crystals with such spins to give its error."}, "notes": ["These values belong to the calculated collinear order, which may well not be the real one, and another order would have others.", "The couplings are from the energies of collinear orders, with the relaxed crystal held. 9 runs were made, in cells of up to 36 atoms. The k-meshes have 9 to 18 points.", "The remaining notes are on the crystal's structure and ground state.", "The ground state's moments on neptunium are the spins alone, without the orbital moments that spin–orbit coupling brings. The real moments on neptunium, and their order, may be quite different, or they may vanish.", "With spin–orbit coupling a gap in r²SCAN+U is usually too narrow, so it needn't be nearer the real one than the gap without.", "r²SCAN+U can choose the wrong magnetic order, or give one to a crystal that really has none."], "caution": "Some of these results are doubtful; see the notes after them.", "structure": {"cell": {"a": 7.443, "c": 13.965}, "sites": [["K", "2b", 0, 0, 0], ["Na", "2c", "1/3", "2/3", 0.25], ["Np", "2d", "2/3", "1/3", 0.25], ["Br", "12i", 0.0192, 0.3723, 0.6351]], "relaxed_in": "r²SCAN+U (U = 1 eV on Np)", "starting_structure": "a calculated one from the Alexandria database"}, "values": {"curie_temperature_K": null}, "ground_state": {"method": "r²SCAN+U", "program": "dft", "energy_above_hull_meV_per_atom": 2, "magnetic_order": "ferromagnetic", "kind_of_order_is_decided_in_this_method": false}, "notes_on_the_results": {"notes": ["The fit is too poor for any of the figures below to be given as a value. Such a misfit comes from couplings of more than two spins, from orbitals that are filled differently in different orders, or from longer couplings than could be fitted.", "They are fitted to E = −Σ J e·e over pairs of unit vectors, so a positive J favours parallel spins. There are 2 couplings, out to 8.2 Å, which take in those of longer bonds. The fit misses the energies by 0.00 meV per spin, where those energies span 0.05 meV per spin. The spins are Np 3.0 μB, by the orders' net moments. Spin–orbit coupling is left out, and the functional describes the f moments of Np badly, so what follows may be far from the truth.", "No coupling reaches 0.01 meV, so its spins are as good as free, and there are no values.", "The remaining notes are on the crystal's structure and ground state.", "The magnetic order is undecided, since the lowest states are too close to rank with confidence. The spins lie 7.4 Å or more apart and hardly couple, so they would be paramagnetic at all but the lowest temperatures.", "The gap depends on the order: in r²SCAN+U and on the same k-points, another state, with opposed spins and no net moment, has a gap that is 0.11 eV wider."]}, "run_times": {"this_property": ["r²SCAN+U single point, 2 runs (18 atoms, 18 k-points, spin-polarised): 83 s to 1.8 min each on 4 vCPUs (Intel Xeon).", "r²SCAN+U single point, 7 runs (36 atoms, spin-polarised): from 37 s (9 k-points) to 70 s (12 k-points) on 16 vCPUs (Intel Xeon), summing to 6.0 min.", "Together these used 1.8 vCPU-hours."]}}